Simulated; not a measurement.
{"formula": "La2Se2S", "space_group": "Cmc2_1", "property": "Raman spectrum", "method": {"name": "harmonic modes at Γ, from force constants by displacements in r²SCAN+rVV10, and Born charges and Raman tensors by perturbation theory in r²SCAN, with Placzek's formula for a powder's areas at 532 nm and 300 K, off resonance", "program": "The DFT code, with our own scripts for the modes, their symmetries and their areas", "known_error": "In our tests on 40 insulators, half of 110 measured Raman lines were met within 1.4%, and nine in ten within 7%; the line of largest area was the one that is measured strongest in 8 of 10 crystals (whose spectra we took from memory), and no efficiency was set against a measured one."}, "notes": ["Strongest means of largest area. Widths aren't calculated, and a narrow line may stand taller.", "Only a few kinds of bond are examined in naming a mode's motion, so it may also stretch others.", "Stability away from Γ wasn't calculated.", "The remaining notes are on the crystal's structure and ground state.", "The gap in r²SCAN+rVV10 is typically 20 to 30% too narrow, by our tests."], "caution": "Some of these results are doubtful; see the notes after them.", "structure": {"cell": {"a": 4.279, "b": 17.675, "c": 7.38}, "sites": [["La", "4a", 0, 0.0532, 0], ["La", "4a", 0, 0.3154, 0.029], ["Se", "4a", 0, 0.3082, 0.4695], ["Se", "4a", 0, 0.4671, 0.2047], ["S", "4a", 0, 0.1095, 0.3643]], "relaxed_in": "r²SCAN+rVV10", "starting_structure": "a calculated one from the Alexandria database"}, "values": {"lines_allowed_by_symmetry": 27, "strongest_line_cm-1": 79, "strongest_line_percent_of_area": 16, "strongest_line_efficiency_1e-9_per_cm_per_sr": 290, "total_efficiency_1e-9_per_cm_per_sr": 1900, "lines": [{"frequency_cm-1": 68, "symmetry": "B1", "area_percent_of_strongest": 6, "kinetic_energy_and_motion": "La 67%, Se 32%"}, {"frequency_cm-1": 70, "symmetry": "A2", "area_percent_of_strongest": 5, "kinetic_energy_and_motion": "La 62%, Se 31%"}, {"frequency_cm-1": 72, "symmetry": "A1", "area_percent_of_strongest": 38, "kinetic_energy_and_motion": "La 70%, Se 21%"}, {"frequency_cm-1": 74, "symmetry": "A1", "area_percent_of_strongest": 35, "kinetic_energy_and_motion": "Se 51%, La 48%"}, {"frequency_cm-1": 76, "symmetry": "B2", "area_percent_of_strongest": 11, "kinetic_energy_and_motion": "La 72%, Se 27%"}, {"frequency_cm-1": 79, "symmetry": "B2", "area_percent_of_strongest": 100, "kinetic_energy_and_motion": "Se 69%, La 23%"}, {"frequency_cm-1": 92, "symmetry": "A1", "area_percent_of_strongest": 41, "kinetic_energy_and_motion": "Se 52%, La 47%"}, {"frequency_cm-1": 92, "symmetry": "A2", "area_percent_of_strongest": 2, "kinetic_energy_and_motion": "La 96%"}, {"frequency_cm-1": 113, "symmetry": "A2", "area_percent_of_strongest": 12, "kinetic_energy_and_motion": "Se 66%, La 30%; stretches La–Se"}, {"frequency_cm-1": 118, "symmetry": "B1", "area_percent_of_strongest": 18, "kinetic_energy_and_motion": "Se 65%, La 30%; stretches La–Se"}, {"frequency_cm-1": 120, "symmetry": "A1", "area_percent_of_strongest": 36, "kinetic_energy_and_motion": "La 88%"}, {"frequency_cm-1": 121, "symmetry": "B2", "area_percent_of_strongest": 8, "kinetic_energy_and_motion": "La 73%, Se 26%"}, {"frequency_cm-1": 130, "symmetry": "A1", "area_percent_of_strongest": 50, "kinetic_energy_and_motion": "Se 77%, La 19%; stretches La–Se"}, {"frequency_cm-1": 140, "symmetry": "A2", "area_percent_of_strongest": 31, "kinetic_energy_and_motion": "Se 100%; stretches La–Se"}, {"frequency_cm-1": 145, "symmetry": "B2", "area_percent_of_strongest": 13, "kinetic_energy_and_motion": "Se 64%, La 36%; stretches La–Se"}, {"frequency_cm-1": 153, "symmetry": "A1", "area_percent_of_strongest": 21, "kinetic_energy_and_motion": "Se 66%, La 32%; stretches La–Se"}, {"frequency_cm-1": 154, "symmetry": "B2", "area_percent_of_strongest": 7, "kinetic_energy_and_motion": "La 51%, Se 36%; stretches La–Se"}, {"frequency_cm-1": 156, "symmetry": "B1", "area_percent_of_strongest": 10, "kinetic_energy_and_motion": "Se 66%, La 33%; stretches La–Se"}, {"frequency_cm-1": 157, "symmetry": "B2", "area_percent_of_strongest": 4, "kinetic_energy_and_motion": "La 72%, Se 17%"}, {"frequency_cm-1": 169, "symmetry": "A1", "area_percent_of_strongest": 33, "kinetic_energy_and_motion": "Se 81%, La 18%; stretches La–Se"}, {"frequency_cm-1": 173, "symmetry": "B2", "area_percent_of_strongest": "<1", "kinetic_energy_and_motion": "Se 78%, S 20%"}, {"frequency_cm-1": 184, "symmetry": "A1", "area_percent_of_strongest": 14, "kinetic_energy_and_motion": "S 86%; stretches La–S"}, {"frequency_cm-1": 205, "symmetry": "B2", "area_percent_of_strongest": 34, "kinetic_energy_and_motion": "Se 48%, S 44%"}, {"frequency_cm-1": 237, "symmetry": "A2", "area_percent_of_strongest": 2, "kinetic_energy_and_motion": "S 89%; stretches La–S"}, {"frequency_cm-1": 238, "symmetry": "B1", "area_percent_of_strongest": 45, "kinetic_energy_and_motion": "S 87%; stretches La–S"}, {"frequency_cm-1": 278, "symmetry": "B2", "area_percent_of_strongest": 15, "kinetic_energy_and_motion": "S 94%; stretches La–S"}, {"frequency_cm-1": 288, "symmetry": "A1", "area_percent_of_strongest": 40, "kinetic_energy_and_motion": "S 86%; stretches La–S"}], "optical_modes_by_where_symmetry_allows_them": {"Raman": "5A2", "Raman and infrared": "9A1 + 4B1 + 9B2"}, "mean_electronic_permittivity": 7.23}, "ground_state": {"method": "r²SCAN+rVV10", "program": "dft", "energy_above_hull_meV_per_atom": 80, "magnetic_order": "none"}, "notes_on_the_results": {"notes": ["In the vibration at 79 cm⁻¹, with the largest move of an atom taken as 0.1 Å, the first-order changes of length include −0.06 to +0.06 Å for La–S (2.80 to 3.04 Å long, and changing most at 3.04) and −0.06 to +0.06 Å for La–Se (2.98 to 3.26 Å long, and changing most at 3.25).", "For the three strongest lines, the sites with at least 15% of the kinetic energy are: Se1 (65%) and La2 (16%) in the B2 line at 79 cm⁻¹; Se1 (49%) and Se2 (28%) in the A1 line at 130 cm⁻¹; S (87%) in the B1 line at 238 cm⁻¹. An element's sites are numbered in the structure's order.", "With a least direct gap of only 1.46 eV in r²SCAN+rVV10, the Raman strengths are rough, and in our test a gap of 1.2 eV gave ZnO the wrong strongest line. They grow fast as a gap narrows, so any error in the gap shows in them, and a laser of 2.33 eV that is near the real gap, or above it, gives other strengths, by resonance.", "Polar modes are given at their transverse frequencies, with only the Raman area that is scattered within about 15 cm⁻¹ of those. Their longitudinal and oblique waves scatter at other frequencies, up to 310 cm⁻¹, and are left out of the lines, the total and the shares."]}, "run_times": {"this_property": ["r²SCAN+rVV10 finite-difference Γ-point phonons with their ground state (10 atoms, 120 k-points): 78 s on 16 vCPUs (AMD EPYC).", "r²SCAN DFPT permittivity and Born charges with their ground state (10 atoms, 120 k-points, further k-points of its own for the field's response): 27 s on 16 vCPUs (AMD EPYC).", "r²SCAN DFPT Raman tensors and χ⁽²⁾ with their ground state (10 atoms, 108 k-points, 320-point k-mesh for the density and further k-points of its own for the field's response): 2.4 min on 16 vCPUs (AMD EPYC).", "Together these used 66 vCPU-minutes."]}}